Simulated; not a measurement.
{"material": "amorphous SiO₂/largely crystalline HfO₂ with an oxide layer of 50% Ga and 50% Nb", "family": "dipole layers between amorphous silica and largely crystalline hafnia", "design": {"dopant": "Ga", "codopant": "Nb", "share": 50}, "added_cations_1e14_per_cm2": {"Ga": 3.63, "Nb": 3.63}, "method": "Learned potentials made this structure. NEP89 quenched the two films, and PET-MAD relaxed them, and then, with every mass set to 25 u, melted the middle of the stack at 5000 K, held it at 3200 K for 4.5 ps, cooled it to 1400 K in 9 ps and then to 100 K, and relaxed it. r²SCAN at 500 eV (PAW, Γ point, dipole correction) then relaxed it for up to 12 steps, towards 0.12 eV/Å. Atoms tagged 0 stayed where the potentials put them, and those tagged 2 moved as one body. The undoped stacks' and crystalline oxides' values were calculated beforehand in the DFT code, with the same PAW files. A threshold shift is the vacuum step of a blank, which is the same stack with a layer of HfO₂, less this stack's.", "check_against_measurements": "This method missed its check: for six elements, differences between mean shifts were 0.32 V off, where 0.25 was allowed and predicting no change gives 0.44. That supports a large change's direction, and not its size. The other quantities are unchecked. No measured shift was compared for Ga. No measured shift was compared for Nb.", "limits": "There is no silicon channel, gate metal or fixed charge, and the layer was put at the interface by hand. The potentials have no explicit long-range electrostatics. PET-MAD's energies favour large dipoles more than r²SCAN's do, so it probably exaggerates differences between layers. The slab's free faces can set its gap. The melt's height is fixed by an assumed volume for each oxide, which the added thickness mostly repeats.", "note": "This is one small glass. Its step scatters from glass to glass by 0.6 to 1.2 V, depending on the layer, so only the mean of many is a prediction. A state's shares are as the DFT code divides it among the atoms, and another division would give other shares.", "zero_of_the_shifts": "The blank only adds HfO₂ to HfO₂, which should shift nothing, yet its vacuum step lies 0.26 ± 0.05 V from that of the stack with no layer, for an unknown cause. So the zero of these shifts is unsure by about that much, and those from the blank were mostly more negative than the measured ones. This layer's mean shift is negative from the blank and positive from the stack with no layer, so the calculation doesn't show which way it moves a threshold.", "threshold_shift_of_all_cells_V": {"mean": -0.053, "standard_error": 0.07, "cells": 127, "mean_from_the_stack_with_no_layer": 0.209}, "r2SCAN": {"vacuum_step_hafnia_less_silica_eV": -2.156, "slab_gap_eV": 3.075, "highest_filled_state_shares": {"O": 0.96, "Si": 0.03, "Hf": 0.0, "Ga": 0.01, "Nb": 0.0}, "lowest_empty_state_shares": {"O": 0.3, "Si": 0.0, "Hf": 0.05, "Ga": 0.0, "Nb": 0.64}, "threshold_shift_V": 0.804, "largest_force_left_eV_per_angstrom": 0.09, "dopants": {"Ga": {"effective_coordination_number": 3.78, "oxygen_bond_angstrom": 1.849, "share_of_its_oxygens_on_Si": 0.47, "share_of_its_oxygens_on_Hf": 0.47}, "Nb": {"effective_coordination_number": 5.3, "oxygen_bond_angstrom": 1.972, "share_of_its_oxygens_on_Si": 0.23, "share_of_its_oxygens_on_Hf": 0.64}}, "Si_O_Si_bridges": 42, "oxygens_on_one_Si": 12, "O_O_bonds": 0}, "structure_from_the_learned_potentials": {"cell_angstrom": [10.5, 10.5, 29.0], "elements": "O O O O Si O O Si O Si O Si O O O O O Si Si O O Si Si Si O Si O O O Si O O O Si Si O O O Si O Si O O Si O Si O O Si O O O O O Si O O O O O O Si O Si Si O O O Si O O Si O O Hf O O O O O Hf O Hf Hf O O O Hf Hf O Hf Hf O O Hf Hf O O O O O O O O O Hf O O Hf Hf O O O O O O O Hf O O O Hf Hf Hf O Hf Hf O O O Hf O O O Hf O O O Hf O Hf O Hf O O Ga O O O O O O O Nb O Nb O Ga Ga Nb O O O Nb O Ga O O", "tags": "111010101100111010101010011111110101000001110000000000011001110011110001112212122212112122222111111122121221212212112121112111222212211221112122111111111111111111111111", "positions_angstrom": [[2.518, 5.418, 11.509], [7.629, 8.187, 9.741], [9.556, 1.74, 12.042], [5.884, 2.443, 5.512], [0.576, 1.83, 11.55], [0.564, 1.267, 5.427], [7.041, 2.084, 12.253], [8.22, 1.629, 8.312], [9.001, 6.098, 9.308], [3.741, 5.564, 10.464], [4.979, 0.571, 7.277], [3.121, 4.092, 7.694], [7.924, 10.189, 11.445], [1.135, 9.436, 10.285], [10.451, 5.552, 12.182], [8.508, 2.124, 5.272], [6.69, 9.081, 15.12], [9.2, 8.319, 5.889], [1.629, 8.432, 9.043], [8.0, 7.351, 5.283], [5.519, 0.77, 9.925], [5.835, 0.018, 8.53], [7.975, 8.557, 11.289], [1.862, 1.843, 8.789], [3.276, 1.653, 5.643], [4.374, 8.02, 8.926], [8.264, 1.906, 9.884], [3.342, 4.867, 9.09], [7.754, 5.346, 12.47], [1.421, 4.747, 12.465], [6.914, 7.875, 12.377], [1.256, 6.983, 9.656], [7.012, 6.582, 7.56], [9.131, 5.583, 13.306], [3.934, 6.487, 6.182], [3.142, 9.003, 9.063], [9.583, 1.3, 7.509], [5.411, 6.386, 5.487], [4.66, 1.943, 6.462], [0.157, 7.94, 5.24], [6.974, 6.236, 5.959], [9.446, 7.981, 11.595], [3.185, 1.834, 9.699], [8.15, 1.3, 11.39], [1.915, 0.639, 7.697], [9.534, 1.0, 5.905], [1.792, 3.168, 7.826], [2.84, 7.321, 5.322], [8.152, 7.243, 8.52], [7.395, 0.229, 8.124], [2.162, 9.77, 5.436], [4.149, 7.168, 7.623], [7.429, 4.682, 5.64], [3.195, 5.057, 6.407], [1.643, 8.293, 5.819], [5.401, 1.272, 14.171], [4.342, 7.047, 10.21], [9.048, 9.944, 5.638], [7.467, 2.858, 7.554], [3.56, 10.255, 11.36], [4.475, 2.205, 11.905], [5.646, 2.341, 13.022], [4.41, 3.12, 7.551], [1.981, 0.748, 6.052], [4.168, 1.119, 10.753], [0.677, 1.848, 9.909], [5.629, 8.948, 8.667], [1.323, 0.584, 12.25], [7.337, 3.072, 5.946], [9.196, 7.953, 7.492], [1.437, 8.235, 7.416], [2.026, 9.738, 11.666], [5.6, 3.891, 13.653], [0.562, 8.468, 20.084], [2.258, 0.484, 23.332], [0.505, 6.882, 23.756], [3.969, 4.401, 16.024], [2.261, 9.73, 21.748], [7.497, 9.043, 19.988], [5.759, 9.738, 21.745], [9.257, 0.485, 23.33], [5.758, 7.211, 21.945], [9.358, 9.788, 19.509], [5.758, 0.488, 23.329], [1.181, 0.733, 17.003], [3.603, 9.552, 15.127], [5.758, 1.961, 21.939], [5.562, 0.044, 15.674], [7.509, 8.324, 22.228], [7.509, 4.442, 23.702], [5.758, 5.737, 23.333], [0.51, 3.07, 22.23], [4.009, 4.441, 23.705], [8.996, 1.029, 18.557], [3.966, 7.368, 18.239], [2.173, 9.784, 19.701], [0.899, 3.879, 16.439], [4.016, 0.872, 16.91], [0.477, 6.365, 16.215], [6.11, 1.164, 19.05], [0.508, 4.44, 23.702], [9.259, 7.206, 21.936], [0.672, 0.571, 19.715], [7.511, 6.884, 23.755], [7.577, 5.815, 19.929], [7.509, 3.074, 22.228], [2.258, 7.203, 21.942], [9.359, 3.476, 18.008], [4.007, 8.322, 22.232], [9.612, 4.776, 16.285], [7.508, 9.692, 23.703], [0.507, 9.69, 23.699], [7.601, 3.357, 19.98], [2.258, 1.953, 21.941], [6.915, 1.205, 16.515], [3.956, 8.47, 20.056], [4.006, 6.883, 23.76], [5.787, 4.821, 19.676], [9.259, 1.956, 21.941], [9.726, 8.727, 17.923], [5.221, 8.918, 17.838], [0.447, 2.037, 18.308], [4.008, 3.074, 22.23], [4.211, 2.072, 18.507], [7.489, 4.063, 16.428], [2.246, 4.604, 19.631], [2.258, 5.734, 23.334], [5.758, 4.489, 21.747], [4.008, 1.633, 23.756], [4.01, 9.692, 23.705], [7.496, 2.301, 17.983], [7.507, 1.635, 23.754], [9.256, 9.734, 21.745], [5.601, 6.102, 17.645], [5.656, 9.812, 19.574], [9.259, 4.483, 21.744], [0.508, 1.631, 23.76], [0.429, 5.784, 19.731], [0.384, 7.175, 18.126], [5.646, 3.533, 18.046], [9.258, 5.736, 23.328], [0.444, 3.335, 20.075], [0.509, 8.32, 22.227], [2.26, 4.482, 21.749], [5.079, 4.927, 11.197], [2.573, 10.212, 16.502], [6.381, 6.133, 14.853], [2.333, 5.941, 17.956], [2.317, 8.73, 17.88], [2.149, 8.529, 12.733], [1.869, 5.013, 13.999], [8.979, 6.907, 14.239], [4.073, 5.897, 19.725], [5.825, 4.94, 16.198], [9.476, 4.4, 14.33], [2.211, 5.276, 15.85], [3.748, 0.523, 19.687], [10.191, 6.717, 10.526], [7.4, 7.789, 14.205], [9.138, 4.811, 19.625], [3.067, 6.973, 15.622], [4.11, 3.408, 20.16], [9.207, 5.961, 17.981], [5.845, 5.617, 12.757], [4.521, 6.821, 13.223], [3.316, 8.031, 14.06], [2.355, 2.962, 18.416], [1.226, 3.204, 12.127]]}, "structure_after_r2SCAN": {"cell_angstrom": [10.5, 10.5, 29.0], "elements": "O O O O Si O O Si O Si O Si O O O O O Si Si O O Si Si Si O Si O O O Si O O O Si Si O O O Si O Si O O Si O Si O O Si O O O O O Si O O O O O O Si O Si Si O O O Si O O Si O O Hf O O O O O Hf O Hf Hf O O O Hf Hf O Hf Hf O O Hf Hf O O O O O O O O O Hf O O Hf Hf O O O O O O O Hf O O O Hf Hf Hf O Hf Hf O O O Hf O O O Hf O O O Hf O Hf O Hf O O Ga O O O O O O O Nb O Nb O Ga Ga Nb O O O Nb O Ga O O", "tags": "111010101100111010101010011111110101000001110000000000011001110011110001112212122212112122222111111122121221212212112121112111222212211221112122111111111111111111111111", "positions_angstrom": [[2.664, 5.386, 11.417], [7.674, 8.231, 9.722], [9.591, 1.753, 12.048], [5.884, 2.443, 5.512], [0.606, 1.814, 11.538], [0.564, 1.267, 5.427], [7.087, 2.164, 12.184], [8.22, 1.629, 8.312], [9.0, 6.107, 9.318], [3.885, 5.551, 10.396], [4.979, 0.571, 7.277], [3.121, 4.092, 7.694], [7.944, 10.209, 11.467], [1.165, 9.47, 10.245], [10.596, 5.538, 12.015], [8.508, 2.124, 5.272], [7.094, 9.19, 14.82], [9.2, 8.319, 5.889], [1.668, 8.45, 9.023], [8.0, 7.351, 5.283], [5.527, 0.777, 9.922], [5.835, 0.018, 8.53], [8.063, 8.593, 11.248], [1.862, 1.843, 8.789], [3.276, 1.653, 5.643], [4.41, 8.028, 8.903], [8.303, 1.908, 9.876], [3.402, 4.893, 9.046], [7.928, 5.273, 12.28], [1.55, 4.724, 12.331], [7.056, 7.769, 12.309], [1.315, 7.002, 9.639], [7.012, 6.582, 7.56], [9.294, 5.394, 13.105], [3.934, 6.487, 6.182], [3.184, 9.012, 9.063], [9.583, 1.3, 7.509], [5.411, 6.386, 5.487], [4.66, 1.943, 6.462], [0.157, 7.94, 5.24], [6.974, 6.236, 5.959], [9.536, 8.029, 11.566], [3.185, 1.866, 9.699], [8.189, 1.324, 11.382], [1.915, 0.639, 7.697], [9.534, 1.0, 5.905], [1.792, 3.168, 7.826], [2.84, 7.321, 5.322], [8.152, 7.243, 8.52], [7.395, 0.229, 8.124], [2.162, 9.77, 5.436], [4.149, 7.168, 7.623], [7.429, 4.682, 5.64], [3.195, 5.057, 6.407], [1.643, 8.293, 5.819], [5.476, 1.375, 14.094], [4.444, 7.056, 10.184], [9.048, 9.944, 5.638], [7.467, 2.858, 7.554], [3.582, 10.312, 11.365], [4.511, 2.295, 11.864], [5.705, 2.449, 12.957], [4.41, 3.12, 7.551], [1.981, 0.748, 6.052], [4.189, 1.174, 10.745], [0.675, 1.81, 9.9], [5.664, 8.946, 8.646], [1.329, 0.564, 12.25], [7.337, 3.072, 5.946], [9.196, 7.953, 7.492], [1.437, 8.235, 7.416], [2.057, 9.749, 11.628], [5.741, 4.017, 13.578], [0.87, 8.629, 19.666], [2.562, 0.639, 22.908], [0.81, 7.038, 23.333], [4.129, 4.35, 15.834], [2.566, 9.886, 21.324], [7.814, 9.202, 19.57], [6.063, 9.893, 21.321], [9.562, 0.64, 22.906], [6.063, 7.366, 21.522], [9.686, 9.971, 19.079], [6.062, 0.643, 22.905], [1.397, 0.963, 16.438], [3.865, 9.598, 14.817], [6.062, 2.116, 21.515], [5.838, 0.016, 15.474], [7.814, 8.48, 21.804], [7.813, 4.597, 23.278], [6.062, 5.892, 22.91], [0.814, 3.225, 21.806], [4.314, 4.596, 23.281], [9.32, 1.197, 18.132], [4.256, 7.486, 17.719], [2.517, 9.92, 19.281], [1.117, 4.018, 16.254], [4.234, 0.946, 16.616], [0.795, 6.506, 15.864], [6.415, 1.299, 18.698], [0.813, 4.595, 23.278], [9.563, 7.361, 21.512], [1.042, 0.714, 19.166], [7.816, 7.04, 23.332], [7.846, 5.956, 19.536], [7.814, 3.23, 21.804], [2.563, 7.358, 21.518], [9.569, 3.66, 17.613], [4.312, 8.478, 21.808], [9.826, 4.966, 15.911], [7.813, 9.847, 23.28], [0.811, 9.845, 23.275], [7.897, 3.489, 19.592], [2.563, 2.108, 21.517], [7.178, 1.255, 16.195], [4.284, 8.607, 19.6], [4.311, 7.038, 23.336], [6.055, 4.987, 19.254], [9.564, 2.111, 21.517], [9.989, 8.884, 17.517], [5.534, 9.085, 17.365], [0.736, 2.233, 17.791], [4.312, 3.229, 21.806], [4.506, 2.19, 18.142], [7.724, 4.156, 16.004], [2.52, 4.723, 19.242], [2.562, 5.889, 22.91], [6.062, 4.644, 21.323], [4.312, 1.788, 23.332], [4.314, 9.847, 23.282], [7.781, 2.415, 17.593], [7.812, 1.79, 23.33], [9.56, 9.889, 21.322], [5.863, 6.175, 17.224], [5.966, 9.935, 19.163], [9.564, 4.638, 21.32], [0.813, 1.786, 23.336], [0.666, 5.937, 19.376], [0.647, 7.335, 17.776], [5.944, 3.644, 17.652], [9.562, 5.891, 22.904], [0.72, 3.486, 19.644], [0.814, 8.475, 21.804], [2.565, 4.637, 21.325], [5.25, 4.903, 11.06], [2.776, 10.392, 16.067], [6.518, 6.247, 14.589], [2.557, 6.082, 17.657], [2.576, 8.89, 17.458], [2.205, 8.507, 12.654], [2.052, 5.057, 13.832], [9.146, 6.599, 14.232], [4.365, 6.062, 19.287], [6.007, 4.905, 15.82], [9.775, 4.2, 14.049], [2.462, 5.342, 15.643], [4.084, 0.668, 19.365], [10.242, 6.747, 10.469], [7.685, 7.719, 14.119], [9.411, 4.953, 19.221], [3.509, 7.012, 15.504], [4.41, 3.578, 19.75], [9.459, 6.15, 17.6], [6.026, 5.748, 12.539], [4.616, 6.841, 12.979], [3.502, 8.055, 13.868], [2.658, 3.056, 18.07], [1.323, 3.179, 12.056]]}, "run_times": ["melt and quench of 2 cells with the learned potential PET-MAD, 64 runs (168 atoms): 3,096 to 5,842 s each on 4 vCPUs (AMD EPYC, Intel Xeon).", "r²SCAN relaxation, 127 runs (168 atoms): 116 to 860 s each on 16 vCPUs (AMD EPYC, Intel Xeon).", "HSE06 single point, 4 runs (168 atoms): 423 to 811 s each on 16 vCPUs (AMD EPYC, Intel Xeon)."]}